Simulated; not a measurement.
{"formula": "Ba2CuTeO6", "space_group": "P-1", "property": "the optical frequencies, with the atoms that move in each", "method": {"name": "lattice dynamics at Γ, starting from the crystal as relaxed in PBEsol", "program": "our DFT code", "run_in": "PBEsol", "as_run": ["Our DFT code calculated the vibrations at Γ by perturbation theory in PBEsol, for the relaxed crystal, in its magnetic order."], "in_general": "The harmonic frequencies at the zone centre of the primitive cell are calculated in the ground state's own method and magnetic order, for a metal or an insulator. They leave out the longitudinal shift, anharmonicity and the rest of the zone, so they can't show that a crystal is stable. Against 15 or more crystals' measurements, r²SCAN's and HSE06's highest frequency was typically 2 or 3% off, more if soft. Our DFT code gives the force constants, or VASP the forces on displaced atoms, from which our own scripts take them. The scripts impose the crystal's symmetry and the acoustic sum rule, and find the modes."}, "notes": ["Our DFT code calculated the vibrations at Γ by perturbation theory in PBEsol, for the relaxed crystal, in its magnetic order."], "structure": {"cell": {"a": 5.688, "b": 5.843, "c": 10.11, "alpha": 74.22, "beta": 88.13, "gamma": 61.09}, "sites": [["Ba", "2i", 0.1285, 0.7372, 0.3771], ["Ba", "2i", 0.2961, 0.4351, 0.8508], ["Cu", "2i", 0.3919, 0.1856, 0.2147], ["Te", "1a", 0, 0, 0], ["Te", "1f", 0.5, 0, 0.5], ["O", "2i", 0.1435, 0.6389, 0.1288], ["O", "2i", 0.1544, 0.0972, 0.1317], ["O", "2i", 0.1632, 0.1983, 0.3774], ["O", "2i", 0.3438, 0.8673, 0.9176], ["O", "2i", 0.3698, 0.2819, 0.5921], ["O", "2i", 0.3791, 0.7961, 0.6457]], "relaxed_in": "PBEsol", "starting_structure": "a calculated one from the Open Quantum Materials Database"}, "values": {"lowest_optical_vibration_at_Γ_in_cm⁻¹": 55, "highest_vibration_at_Γ_without_the_longitudinal_shift_in_cm⁻¹": 654}, "notes_on_the_results": {"notes": ["Optical vibrations at Γ in cm⁻¹, each with the element that has the largest share of its kinetic energy: 55 (56% Ba), 55 (47% Ba), 61 (52% O), 72 (76% Ba), 78 (69% Ba), 90 (77% Ba), 94 (77% Ba), 101 (42% Ba), 104 (85% Ba), 106 (52% Ba), 110 (77% Ba), 117 (94% Ba), 124 (54% O), 126 (48% Ba), 132 (33% Ba), 139 (60% Cu), 139 (42% Ba), 143 (33% Te), 146 (65% O), 153 (69% O), 180 (74% O), 182 (49% Te), 194 (63% O), 201 (89% O), 207 (73% O), 231 (79% O), 240 (64% Cu), 247 (64% O), 258 (57% Cu), 264 (65% O), 273 (75% O), 302 (93% O), 313 (62% O), 325 (68% O), 330 (82% O), 331 (97% O), 335 (59% O), 351 (99% O), 364 (72% O), 368 (100% O), 374 (77% O), 375 (99% O), 383 (99% O), 417 (85% O), 453 (94% O), 544 (97% O), 551 (100% O), 554 (100% O), 566 (87% O), 569 (100% O), 578 (93% O), 584 (88% O), 591 (86% O), 615 (92% O), 642 (99% O), 645 (100% O), 654 (87% O). In a polar crystal these are the transverse frequencies.", "Each element's frequency in cm⁻¹, if one of its atoms moved in every primitive cell, all in step, with the other atoms held, as a root mean square over sites and directions: Ba 102, Cu 215, Te 288 and O 407. The root mean square of all the frequencies at Γ, with the three acoustic ones as zero, is 338 cm⁻¹."]}, "run_times": {"this_calculation": ["Our DFT code, PBEsol DFPT Γ-point phonons with their ground state (40 atoms, 72 k-points, spin-polarised): 12 h on 16 vCPUs (AMD EPYC)."]}}